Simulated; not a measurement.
{"material": "amorphous SiO₂/largely crystalline HfO₂ with an oxide layer of 75% Al and 25% Nb", "family": "dipole layers between amorphous silica and largely crystalline hafnia", "design": {"dopant": "Nb", "codopant": "Al", "share": 75}, "added_cations_1e14_per_cm2": {"Al": 5.44, "Nb": 1.81}, "method": "Learned potentials made this structure. NEP89 quenched the two films, and PET-MAD relaxed them, and then, with every mass set to 25 u, melted the middle of the stack at 5000 K, held it at 3200 K for 4.5 ps, cooled it to 1400 K in 9 ps and then to 100 K, and relaxed it. r²SCAN at 500 eV (PAW, Γ point, dipole correction) then relaxed it for up to 12 steps, towards 0.12 eV/Å. Atoms tagged 0 stayed where the potentials put them, and those tagged 2 moved as one body. The undoped stacks' and crystalline oxides' values were calculated beforehand in the DFT code, with the same PAW files. A threshold shift is the vacuum step of a blank, which is the same stack with a layer of HfO₂, less this stack's.", "check_against_measurements": "This method missed its check: for six elements, differences between mean shifts were 0.32 V off, where 0.25 was allowed and predicting no change gives 0.44. That supports a large change's direction, and not its size. The other quantities are unchecked. Measured with Al alone, in other stacks: +40 mV for each 10¹⁴/cm² (Suarez-Segovia et al., IEEE Electron Device Letters), and +0.12 V for 0.56 nm of its oxide (Zheng et al., IEEE Transactions on Electron Devices, 2022). No measured shift was compared for Nb.", "limits": "There is no silicon channel, gate metal or fixed charge, and the layer was put at the interface by hand. The potentials have no explicit long-range electrostatics. PET-MAD's energies favour large dipoles more than r²SCAN's do, so it probably exaggerates differences between layers. The slab's free faces can set its gap. The melt's height is fixed by an assumed volume for each oxide, which the added thickness mostly repeats.", "note": "This is one small glass. Its step scatters from glass to glass by 0.6 to 1.2 V, depending on the layer, so only the mean of many is a prediction. A state's shares are as the DFT code divides it among the atoms, and another division would give other shares.", "zero_of_the_shifts": "The blank only adds HfO₂ to HfO₂, which should shift nothing, yet its vacuum step lies 0.26 ± 0.05 V from that of the stack with no layer, for an unknown cause. So the zero of these shifts is unsure by about that much, and those from the blank were mostly more negative than the measured ones.", "threshold_shift_of_all_cells_V": {"mean": 0.291, "standard_error": 0.074, "cells": 128, "mean_from_the_stack_with_no_layer": 0.556}, "r2SCAN": {"vacuum_step_hafnia_less_silica_eV": -1.655, "slab_gap_eV": 2.951, "highest_filled_state_shares": {"O": 0.94, "Si": 0.0, "Hf": 0.01, "Al": 0.05, "Nb": 0.0}, "lowest_empty_state_shares": {"O": 0.33, "Si": 0.01, "Hf": 0.06, "Al": 0.01, "Nb": 0.6}, "threshold_shift_V": 1.107, "largest_force_left_eV_per_angstrom": 0.582, "dopants": {"Al": {"effective_coordination_number": 4.4, "oxygen_bond_angstrom": 1.82, "share_of_its_oxygens_on_Si": 0.35, "share_of_its_oxygens_on_Hf": 0.65}, "Nb": {"effective_coordination_number": 4.67, "oxygen_bond_angstrom": 1.916, "share_of_its_oxygens_on_Si": 0.2, "share_of_its_oxygens_on_Hf": 0.8}}, "Si_O_Si_bridges": 40, "oxygens_on_one_Si": 15, "O_O_bonds": 0}, "structure_from_the_learned_potentials": {"cell_angstrom": [10.5, 10.5, 29.0], "elements": "O O Si Si O O O O O Si O O O Si Si Si O O Si O Si O O Si O Si O Si O O O O O O O Si Si O Si O Si Si Si O O O Si Si O Si O O O O Si O O Si O O O O O O Si O O O O O Si O Hf O O O O Hf Hf Hf O O O O O Hf O Hf O Hf O O O O Hf Hf O O Hf O O O Hf Hf Hf O O O O Hf O O Hf O O Hf Hf O O O O O O O O Hf O Hf O O O O Hf O O O Hf Hf O Hf O O Hf O Al Al O O Nb O O O O Al Nb O O O Al O O O Al O Al O", "tags": "0101110001010011111010110011101101100000001000010100000110111011010100112212122211112121211122221212111212221122211211221221111211121221222112121111111111111111111111", "positions_angstrom": [[4.548, 9.423, 6.411], [9.811, 3.44, 9.516], [1.286, 8.733, 9.02], [0.623, 2.545, 9.91], [1.023, 2.341, 14.197], [4.628, 10.024, 9.96], [8.358, 1.677, 8.581], [8.595, 7.397, 7.875], [8.01, 4.345, 7.686], [4.428, 6.326, 10.431], [7.079, 8.586, 5.922], [3.116, 1.25, 10.821], [4.397, 6.359, 8.798], [4.321, 5.8, 7.302], [5.793, 5.389, 15.273], [5.333, 9.275, 11.237], [9.073, 8.764, 10.146], [0.542, 1.402, 11.112], [9.078, 6.008, 11.706], [0.946, 1.65, 8.563], [9.379, 7.424, 9.273], [2.76, 8.645, 8.333], [5.916, 1.546, 9.809], [7.284, 2.158, 13.101], [8.089, 6.135, 5.695], [7.242, 4.876, 6.342], [8.691, 7.446, 12.356], [4.308, 1.144, 9.701], [6.95, 9.402, 11.412], [6.336, 0.711, 5.439], [4.94, 7.735, 11.048], [2.985, 5.998, 11.012], [6.229, 2.314, 7.479], [10.452, 4.989, 14.959], [2.115, 4.568, 13.357], [0.662, 1.818, 6.952], [0.393, 9.435, 6.345], [3.767, 2.085, 8.413], [6.037, 2.273, 5.881], [2.039, 2.406, 6.377], [8.977, 3.139, 8.15], [6.831, 1.205, 8.479], [1.807, 0.362, 11.27], [0.237, 0.528, 6.046], [6.647, 10.227, 7.858], [4.456, 2.57, 5.74], [3.451, 2.866, 6.996], [8.498, 8.928, 11.674], [1.895, 8.942, 5.904], [2.353, 3.277, 14.413], [9.952, 2.892, 6.868], [6.951, 3.549, 5.37], [3.434, 4.455, 7.278], [9.718, 8.455, 5.752], [8.378, 7.651, 6.287], [6.396, 1.357, 14.132], [1.689, 3.614, 10.414], [3.227, 8.516, 6.759], [9.273, 9.937, 12.63], [0.118, 5.524, 12.097], [4.799, 9.884, 12.683], [3.613, 6.975, 6.431], [6.316, 3.16, 12.344], [5.56, 5.249, 10.958], [6.135, 9.835, 6.361], [8.914, 6.123, 10.106], [0.512, 7.299, 9.197], [7.971, 4.991, 12.251], [0.296, 9.447, 7.958], [5.799, 5.492, 6.735], [6.358, 4.807, 12.283], [1.542, 9.546, 10.378], [1.336, 0.182, 22.101], [5.17, 8.937, 21.622], [3.541, 8.76, 14.865], [10.467, 0.186, 23.574], [5.384, 8.546, 17.079], [9.173, 1.932, 23.201], [1.335, 7.182, 22.1], [9.173, 8.931, 23.204], [2.13, 3.512, 16.059], [3.494, 2.178, 18.473], [1.263, 0.166, 20.062], [7.66, 8.898, 18.387], [5.216, 7.185, 23.58], [7.388, 8.11, 16.482], [8.027, 0.182, 23.629], [5.095, 5.578, 19.496], [2.448, 1.932, 21.817], [10.494, 5.462, 19.546], [3.389, 4.832, 18.692], [6.041, 3.657, 19.989], [10.468, 7.185, 23.574], [8.027, 3.683, 23.628], [3.92, 8.931, 23.205], [6.584, 7.183, 22.106], [8.87, 4.058, 16.749], [10.42, 5.438, 21.616], [2.183, 9.117, 19.302], [7.696, 1.933, 21.818], [3.8, 2.715, 14.141], [6.448, 0.115, 20.018], [10.025, 6.079, 16.612], [1.335, 3.683, 22.1], [3.493, 7.558, 16.786], [8.027, 7.182, 23.63], [5.216, 0.184, 23.578], [7.696, 5.434, 21.817], [2.362, 9.209, 17.316], [5.212, 1.64, 19.452], [7.698, 8.932, 21.818], [5.216, 3.684, 23.58], [3.92, 5.432, 23.206], [9.492, 1.34, 15.489], [3.895, 7.465, 18.843], [3.92, 1.931, 23.207], [5.586, 8.895, 19.188], [6.357, 5.318, 18.06], [10.421, 8.937, 21.617], [5.17, 5.437, 21.622], [9.167, 6.339, 18.45], [10.467, 3.684, 23.572], [2.775, 3.683, 23.628], [4.02, 10.188, 19.354], [0.752, 9.746, 15.058], [7.51, 3.731, 18.248], [1.196, 7.178, 19.985], [6.585, 0.182, 22.106], [6.262, 7.181, 20.047], [1.205, 3.569, 19.943], [0.8, 4.971, 17.769], [2.775, 0.182, 23.628], [10.392, 2.955, 16.09], [10.42, 1.937, 21.615], [2.449, 8.933, 21.814], [9.17, 0.845, 19.456], [9.172, 5.432, 23.202], [6.584, 3.683, 22.106], [5.169, 1.938, 21.622], [10.289, 0.695, 13.811], [4.681, 0.734, 15.753], [2.774, 7.182, 23.627], [9.231, 9.489, 19.575], [2.448, 5.433, 21.816], [5.186, 2.323, 15.121], [0.876, 5.846, 13.765], [0.536, 2.29, 17.892], [1.766, 10.369, 12.824], [5.097, 9.873, 14.595], [4.427, 6.053, 15.85], [1.355, 7.136, 16.409], [0.114, 9.089, 18.293], [5.946, 3.8, 15.633], [1.935, 8.958, 13.978], [2.259, 3.474, 18.144], [5.733, 5.451, 13.615], [8.811, 2.064, 12.953], [9.398, 8.001, 16.178], [10.278, 2.216, 19.659], [6.456, 2.08, 17.991], [6.766, 9.161, 14.884], [7.082, 6.315, 15.716], [0.622, 8.819, 16.598], [1.447, 7.408, 13.521], [1.806, 4.889, 11.525], [9.135, 3.684, 19.531]]}, "structure_after_r2SCAN": {"cell_angstrom": [10.5, 10.5, 29.0], "elements": "O O Si Si O O O O O Si O O O Si Si Si O O Si O Si O O Si O Si O Si O O O O O O O Si Si O Si O Si Si Si O O O Si Si O Si O O O O Si O O Si O O O O O O Si O O O O O Si O Hf O O O O Hf Hf Hf O O O O O Hf O Hf O Hf O O O O Hf Hf O O Hf O O O Hf Hf Hf O O O O Hf O O Hf O O Hf Hf O O O O O O O O Hf O Hf O O O O Hf O O O Hf Hf O Hf O O Hf O Al Al O O Nb O O O O Al Nb O O O Al O O O Al O Al O", "tags": "0101110001010011111010110011101101100000001000010100000110111011010100112212122211112121211122221212111212221122211211221221111211121221222112121111111111111111111111", "positions_angstrom": [[4.548, 9.423, 6.411], [9.803, 3.472, 9.497], [1.286, 8.733, 9.02], [0.606, 2.59, 9.903], [0.721, 2.468, 13.964], [4.546, 10.019, 9.943], [8.358, 1.677, 8.581], [8.595, 7.397, 7.875], [8.01, 4.345, 7.686], [4.328, 6.302, 10.41], [7.079, 8.586, 5.922], [3.08, 1.31, 10.778], [4.397, 6.359, 8.798], [4.321, 5.8, 7.302], [5.464, 5.497, 14.958], [5.212, 9.243, 11.227], [8.969, 8.681, 10.101], [0.452, 1.415, 11.078], [8.899, 5.893, 11.622], [0.946, 1.65, 8.563], [9.373, 7.364, 9.261], [2.76, 8.645, 8.333], [5.901, 1.522, 9.804], [6.858, 2.046, 13.117], [8.089, 6.135, 5.695], [7.242, 4.876, 6.342], [8.396, 7.31, 12.265], [4.292, 1.143, 9.685], [6.822, 9.378, 11.375], [6.336, 0.711, 5.439], [4.851, 7.694, 11.059], [2.881, 6.0, 10.967], [6.229, 2.314, 7.479], [9.859, 4.997, 14.529], [1.88, 4.786, 13.412], [0.662, 1.818, 6.952], [0.393, 9.435, 6.345], [3.767, 2.085, 8.413], [6.037, 2.273, 5.881], [2.039, 2.406, 6.377], [8.977, 3.139, 8.15], [6.831, 1.205, 8.479], [1.774, 0.424, 11.199], [0.237, 0.528, 6.046], [6.647, 10.227, 7.858], [4.456, 2.57, 5.74], [3.451, 2.866, 6.996], [8.333, 8.81, 11.59], [1.895, 8.942, 5.904], [1.98, 3.439, 14.359], [9.952, 2.892, 6.868], [6.951, 3.549, 5.37], [3.434, 4.455, 7.278], [9.718, 8.455, 5.752], [8.378, 7.651, 6.287], [6.052, 1.475, 14.341], [1.611, 3.652, 10.522], [3.227, 8.516, 6.759], [9.207, 9.793, 12.459], [-0.08, 5.512, 12.043], [4.649, 9.883, 12.648], [3.613, 6.975, 6.431], [5.955, 3.071, 12.304], [5.442, 5.156, 10.778], [6.135, 9.835, 6.361], [8.846, 6.046, 10.018], [0.512, 7.299, 9.197], [7.799, 4.804, 12.08], [0.296, 9.447, 7.958], [5.799, 5.492, 6.735], [6.186, 4.679, 12.101], [1.522, 9.586, 10.349], [0.348, 0.516, 21.65], [4.183, 9.271, 21.171], [3.108, 8.664, 14.674], [9.48, 0.52, 23.123], [4.747, 8.55, 16.788], [8.185, 2.266, 22.751], [0.347, 7.517, 21.649], [8.185, 9.265, 22.753], [1.404, 3.807, 15.897], [2.438, 2.72, 18.52], [0.251, 0.281, 19.6], [6.95, 9.263, 18.202], [4.228, 7.52, 23.129], [6.869, 8.12, 16.549], [7.04, 0.516, 23.179], [4.228, 5.917, 19.069], [1.46, 2.266, 21.367], [9.359, 5.899, 19.061], [2.577, 5.447, 17.882], [5.117, 3.922, 19.46], [9.481, 7.519, 23.124], [7.04, 4.017, 23.178], [2.932, 9.265, 22.754], [5.597, 7.517, 21.655], [8.154, 4.09, 16.303], [9.433, 5.772, 21.166], [1.365, 9.286, 18.795], [6.708, 2.267, 21.367], [3.446, 2.895, 14.496], [5.499, 0.502, 19.576], [8.977, 6.046, 15.947], [0.348, 4.017, 21.65], [2.878, 7.435, 16.424], [7.039, 7.516, 23.18], [4.228, 0.518, 23.128], [6.709, 5.768, 21.366], [1.613, 8.976, 16.858], [4.22, 1.952, 19.036], [6.711, 9.266, 21.367], [4.229, 4.018, 23.129], [2.932, 5.766, 22.755], [9.125, 1.358, 15.097], [3.096, 7.793, 18.604], [2.933, 2.265, 22.756], [4.765, 9.228, 18.807], [5.551, 5.689, 17.663], [9.433, 9.271, 21.167], [4.182, 5.771, 21.172], [8.072, 6.713, 17.838], [9.48, 4.018, 23.122], [1.787, 4.017, 23.178], [3.116, 10.518, 18.788], [0.332, 9.746, 14.66], [6.518, 4.008, 17.61], [0.192, 7.529, 19.533], [5.597, 0.516, 21.656], [5.426, 7.48, 19.607], [0.181, 4.067, 19.547], [-0.182, 5.44, 17.402], [1.788, 0.516, 23.178], [9.779, 3.066, 15.622], [9.433, 2.271, 21.165], [1.461, 9.267, 21.363], [8.301, 1.283, 18.884], [8.184, 5.766, 22.752], [5.596, 4.017, 21.655], [4.181, 2.272, 21.171], [10.054, 0.75, 13.439], [4.124, 0.642, 15.652], [1.787, 7.516, 23.177], [8.688, 9.965, 19.086], [1.46, 5.767, 21.365], [4.826, 2.334, 15.461], [0.638, 6.137, 13.825], [-0.262, 2.688, 17.555], [1.7, 10.502, 12.748], [4.695, 9.797, 14.596], [4.07, 6.17, 15.414], [0.748, 7.025, 15.486], [-0.605, 9.352, 17.686], [5.653, 3.985, 15.55], [1.612, 8.972, 13.671], [1.315, 3.998, 17.837], [5.533, 5.459, 13.344], [8.31, 1.785, 12.668], [8.788, 8.055, 15.715], [9.266, 2.715, 19.169], [5.26, 2.371, 17.322], [6.409, 9.239, 14.933], [6.806, 6.349, 15.439], [-0.054, 8.745, 16.053], [1.216, 7.512, 12.915], [1.609, 5.035, 11.553], [8.112, 4.111, 19.008]]}, "run_times": ["melt and quench of 2 cells with the learned potential PET-MAD, 64 runs (166 atoms): 2,433 to 7,485 s each on 4 vCPUs (AMD EPYC, Intel Xeon).", "r²SCAN relaxation, 128 runs (166 atoms): 93 to 1,123 s each on 16 vCPUs (AMD EPYC, Intel Xeon).", "HSE06 single point, 4 runs (166 atoms): 483 to 681 s each on 16 vCPUs (AMD EPYC)."]}